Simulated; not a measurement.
{"formula": "Ra(BF4)2", "space_group": "C2/m", "property": "electric field gradients and quadrupole couplings", "method": {"name": "r²SCAN", "program": "dft", "known_error": "In our tests on 74 crystals, 83 quadrupole couplings of various elements lay typically 10% from the measured ones, and within 25% four times in five, though small ones can be far off."}, "notes": ["The gradients are for atoms at rest. Vzz is the tensor's principal value of largest size. A coupling is the size of eQVzz/h, for the isotope's tabulated quadrupole moment Q (Stone, IAEA, INDC(NDS)-0833, 2021). A site's number counts its element's sites in the structure's order.", "We haven't compared a gradient at Ra with measurement, so the known error doesn't cover it.", "The values leave out spin–orbit coupling.", "The remaining notes are on the crystal's structure and ground state.", "Nearly all the compounds of Ra from which the hull is built are copies of like elements' compounds, so a missing competing phase is likelier than usual.", "The gap of a halide in r²SCAN is typically 25 to 35% too narrow, by our tests."], "caution": "Some of these results are doubtful; see the notes after them.", "values": {"sites": {"Ra": {"Vzz_1e21_V_per_m2": 20.7, "asymmetry": 0.61}, "B": {"Vzz_1e21_V_per_m2": 0.191, "asymmetry": 0.93, "Vzz_axis": "at 82° to its shortest bond (to F)", "isotope": "11B", "quadrupole_coupling_size_MHz": 0.188, "highest_NQR_line_MHz": 0.106}, "F1": {"Vzz_1e21_V_per_m2": 15.7, "asymmetry": 0.02}, "F2": {"Vzz_1e21_V_per_m2": 13.9, "asymmetry": 0.19}, "F3": {"Vzz_1e21_V_per_m2": 15.0, "asymmetry": 0.11}}}, "structure": {"cell": {"a": 12.761, "b": 5.112, "c": 4.805, "beta": 111.36}, "sites": [["Ra", "2a", 0, 0, 0], ["B", "4i", 0.3484, 0, 0.2822], ["F", "4i", 0.2321, 0, 0.1483], ["F", "4i", 0.3975, 0, 0.0603], ["F", "8j", 0.1144, 0.2748, 0.5436]], "relaxed_in": "r²SCAN", "starting_structure": "a guess, made by putting other elements into another crystal's structure, with its cell estimated from like compounds, by learned potentials and a fit to DFT's volumes"}, "ground_state": {"method": "r²SCAN", "program": "dft", "energy_above_hull_meV_per_atom": 0, "magnetic_order": "none"}, "notes_on_the_results": {"notes": ["By Löwdin's projections, B's p orbital along the axis of Vzz holds 0.51 electrons, and the two across it 0.52 each on average. These counts move charge from anions to cations, so they compare only between sites with like neighbours, and to about 0.03 electron. In our tests an imbalance of under 0.2 electron followed the gradient poorly.", "Where the asymmetry is near 1, Vzz's sign and axis say little."]}, "run_times": {"this_property": ["r²SCAN single point with electric field gradients (11 atoms, 256 k-points): 13 s on 4 vCPUs (AMD EPYC).", "r²SCAN single point (11 atoms, 256 k-points): 15 s on 4 vCPUs (AMD EPYC).", "Together these used 1.9 vCPU-minutes."]}}